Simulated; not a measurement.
{"formula": "NaSn2(AsO4)3", "space_group": "R-3c", "property": "large polarons", "method": {"name": "r²SCAN, by Fröhlich's model and Feynman's solution of it, from the band masses, the Born charges and the vibrations at Γ", "program": "dft", "known_error": "In our tests on six simple semiconductors and halides, the electrons' coupling lay within 20% of the value that follows from measurements in five (listed by Devreese, arXiv:cond-mat/0004497) and was half of it in CuCl (whose measured phonon we took from memory), and holes, edges of d or f bands and compounds of Pb, Bi or Po weren't tested."}, "notes": ["Spin–orbit coupling is left out. Where an edge is made of the levels of Sn or As, other than s levels, it can change that carrier's mass severalfold, and the other values change with the mass.", "Masses are in electron masses, at the polar phonons' energy from each band edge, and α is the Fröhlich coupling. The model leaves out short-range forces, which can trap a carrier whatever its α.", "The remaining notes are on the crystal's structure and ground state.", "The gap in r²SCAN is typically 20 to 30% too narrow, by our tests."], "caution": "Some of these results are doubtful; see the notes after them.", "structure": {"cell": {"a": 9.017, "c": 22.728}, "sites": [["Na", "6b", 0, 0, 0], ["Sn", "12c", 0, 0, 0.1431], ["As", "18e", 0.2904, 0, 0.25], ["O", "36f", 0.0239, 0.1813, 0.9165], ["O", "36f", 0.0232, 0.2031, 0.1882]], "relaxed_in": "r²SCAN", "starting_structure": "a calculated one from the Materials Cloud three-dimensional crystals database, as copied in the data set Massive Atomic Diversity"}, "values": {"electron_frohlich_coupling": null, "electron_polaron_binding_meV": null, "electron_polaron_mass_m_e": null, "hole_frohlich_coupling": null, "hole_polaron_binding_meV": null, "hole_polaron_mass_m_e": null, "mean_longitudinal_polar_phonon_meV": null}, "ground_state": {"method": "r²SCAN", "program": "dft", "energy_above_hull_meV_per_atom": 6, "magnetic_order": "none"}, "notes_on_the_results": {"notes": ["A vibration at Γ is imaginary, at 67i cm⁻¹, so the crystal would distort. That vibration's kinetic energy is 100% O.", "ε∞ is 2.91. What follows is for the undistorted crystal, and leaves out any vibration that stays imaginary with the long wave's own field. By the others, 1/ε∞ − 1/ε₀, as a mean over directions, is 0.207. The longitudinal polar modes that screen most lie between 26 and 122 meV. One mean stands for them only roughly. Of all this, only ε∞ counts as a value.", "Electrons, at Γ: the conductivity mass is 0.35, and α uses ⟨√m⟩² = 0.35. Summed over the polar modes, α is 1.97, and with a mean phonon of 58 meV the length √(ħ/2mω) is 13.6 Å. The polaron is bound by 118 meV, and its mass is 0.51. None of these numbers for the electrons counts as a value, since the crystal would distort.", "Holes, at Γ: the conductivity mass is 2.1, and α uses ⟨√m⟩² = 2.3. Summed over the polar modes, α is 5.03, and with a mean phonon of 58 meV the length √(ħ/2mω) is 5.3 Å. The polaron is bound by 316 meV, and its mass is 12. With the band's anisotropy, the coupling is taken to add to the polaron's mass as α = 5.72 would in a round band. By direction and band, the masses run from about 1.6 to 6.2 or more, so one mass stands for them only roughly. The polaron's mass is unsure, since at so strong a coupling it rises steeply with any error in α, and the carrier may trap itself. None of these numbers for the holes counts as a value, since the crystal would distort.", "The remaining notes are on the crystal's structure and ground state.", "The crystal lies 6 meV per atom above another structure of this formula, one built by analogy with a form of NaSn₂P₃O₁₂, in space group R-3."]}, "run_times": {"this_property": ["r²SCAN DFPT Γ-point phonons, permittivity and Born charges with their ground state (36 atoms, 3×3×3 k-mesh, further k-points of its own for the field's response): 1.8 min on 16 vCPUs (Intel Xeon).", "r²SCAN single point with band energies (36 atoms, 16 k-points, bands at 56 k-points): 46 s on 16 vCPUs (Intel Xeon).", "Together these used 40 vCPU-minutes."]}}